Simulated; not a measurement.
{"material": "amorphous SiO₂/largely crystalline HfO₂ with an oxide layer of 50% Ce and 50% Yb, at 3.6×10¹⁴ cations/cm²", "family": "thinner and thicker dipole layers between amorphous silica and largely crystalline hafnia", "design": {"dopant": "Ce", "codopant": "Yb", "share": 50, "cations": 4}, "added_cations_1e14_per_cm2": {"Ce": 1.81, "Yb": 1.81}, "method": "Learned potentials made this structure. NEP89 quenched the two films, and PET-MAD relaxed them, and then, with every mass set to 25 u, melted the middle of the stack at 5000 K, held it at 3200 K for 4.5 ps, cooled it to 1400 K in 9 ps and then to 100 K, and relaxed it. r²SCAN in VASP at 420 eV (PAW, Γ point, dipole correction) then relaxed it for up to 12 steps, towards 0.12 eV/Å. Atoms tagged 0 stayed where the potentials put them, and those tagged 2 moved as one body. A threshold shift is the vacuum step of a blank, which is the same stack with a layer of HfO₂, less this stack's. The learned potential is poor for open 4f shells, so it melted Lu in place of Yb, and only the DFT relaxation tells the two apart. There Yb is trivalent, with its 4f electrons held in the core, so their levels are left out of the gap. Our DFT code has no PAW file of Eu, Gd or Yb with 4f in the core, so VASP calculated these cells. The undoped ones are our DFT code's. The blank's layer has as many cations as this one. What HSE06 adds to the blank is taken from a blank with eight. No cell was tested for whether bonds still join the silica to the hafnia.", "check_against_measurements": "At this dose the method failed its check. With La, Al and Y, mean shifts from the blank were 0.165 V off, where predicting no shift gives 0.166, though the three came out in the measured order. From the stack with no layer, which wasn't the check's zero, they were 0.05 V off. The measured values were interpolated or scaled from other doses, and the other elements and quantities are unchecked at this one. No measured shift was compared for Ce. No measured shift was compared for Yb.", "limits": "There is no silicon channel, gate metal or fixed charge, and the layer was put at the interface by hand. The potentials have no explicit long-range electrostatics. PET-MAD's energies favour large dipoles more than r²SCAN's do, so it probably exaggerates differences between layers. The slab's free faces can set its gap. The melt's height is fixed by an assumed volume for each oxide, which the added thickness mostly repeats.", "note": "This is one small glass. Its step scatters from glass to glass by 0.6 to 1.2 V, depending on the layer, so only the mean of many is a prediction. A state's shares are of its weight inside VASP's PAW spheres, and another division would give other shares.", "zero_of_the_shifts": "The blank only adds HfO₂ to HfO₂, which should shift nothing, yet its vacuum step lies 0.21 ± 0.05 V from that of the stack with no layer, for an unknown cause. So the zero of these shifts is unsure by about that much, and those from the blank were mostly more negative than the measured ones.", "threshold_shift_of_all_cells_V": {"mean": -0.228, "standard_error": 0.074, "cells": 122, "mean_from_the_stack_with_no_layer": -0.015}, "r2SCAN": {"vacuum_step_hafnia_less_silica_eV": 0.122, "slab_gap_eV": 1.321, "highest_filled_state_shares": {"O": 0.93, "Si": 0.0, "Hf": 0.07, "Yb": 0.0, "Ce": 0.0}, "lowest_empty_state_shares": {"O": 0.0, "Si": 0.0, "Hf": 0.0, "Yb": 0.0, "Ce": 0.99}, "threshold_shift_V": -1.536, "largest_force_left_eV_per_angstrom": 0.086, "dopants": {"Ce": {"effective_coordination_number": 5.1, "oxygen_bond_angstrom": 2.252, "share_of_its_oxygens_on_Si": 0.1, "share_of_its_oxygens_on_Hf": 0.9}, "Yb": {"effective_coordination_number": 6.03, "oxygen_bond_angstrom": 2.277, "share_of_its_oxygens_on_Si": 0.46, "share_of_its_oxygens_on_Hf": 0.77}}, "Si_O_Si_bridges": 45, "oxygens_on_one_Si": 6, "O_O_bonds": 0}, "structure_from_the_learned_potentials": {"cell_angstrom": [10.5, 10.5, 28.0], "elements": "O O O O O Si Si Si Si O Si Si O O O O O O O O Si Si O O Si Si O O O O Si O O Si Si O O Si O O Si Si Si Si O Si O O O O O O Si Si O O O Si O O O O O Si O O O O O Si O O Hf O Hf Hf Hf Hf O O O O O O O O O O O Hf O O O O O O O O O O O O O O Hf Hf Hf O O O O O Hf Hf Hf O O O O O Hf Hf Hf Hf Hf Hf O Hf O Hf Hf O O O O O Hf Hf O O Hf O O O O Yb O O O Yb O O Ce Ce O", "tags": "01101001111001001110010101100011110000111111101110000111000000000011100122111121112121122122212112121221121221212121121212212222112211112122211211111111111", "positions_angstrom": [[1.5, 6.109, 8.719], [0.002, 1.587, 11.824], [0.479, 9.629, 11.549], [9.453, 1.032, 5.392], [2.917, 8.639, 11.442], [4.208, 8.184, 6.398], [9.647, 2.476, 6.187], [9.366, 7.09, 11.542], [1.841, 9.372, 12.355], [0.166, 0.029, 15.189], [6.832, 4.246, 9.527], [3.072, 6.487, 8.586], [7.533, 4.379, 8.089], [9.475, 7.868, 12.916], [8.498, 3.562, 5.774], [2.8, 2.696, 7.712], [2.433, 0.348, 12.77], [9.612, 5.493, 11.763], [5.4, 7.524, 11.597], [9.347, 2.106, 7.75], [7.524, 4.675, 6.502], [9.495, 4.468, 10.51], [7.769, 8.031, 7.831], [4.35, 1.741, 11.541], [6.704, 9.218, 7.861], [0.022, 6.607, 8.972], [7.814, 7.467, 11.084], [3.265, 4.152, 5.627], [8.193, 6.123, 6.118], [9.105, 8.671, 5.591], [1.156, 2.414, 11.019], [6.514, 0.749, 10.866], [9.306, 0.436, 9.847], [7.045, 0.537, 12.446], [9.963, 10.041, 5.904], [0.976, 9.902, 5.384], [5.645, 8.907, 6.676], [2.952, 1.328, 8.576], [2.185, 2.929, 12.148], [0.331, 3.597, 10.346], [6.386, 7.338, 10.28], [3.742, 7.232, 11.643], [9.802, 0.21, 11.35], [5.279, 1.562, 10.202], [9.529, 5.369, 9.176], [2.338, 2.895, 6.155], [8.515, 10.288, 12.204], [3.554, 6.537, 10.159], [6.291, 5.772, 9.822], [3.351, 7.867, 7.751], [0.69, 3.065, 6.023], [9.98, 10.101, 7.526], [4.397, 5.188, 6.265], [3.229, 1.818, 12.705], [6.045, 8.617, 9.31], [2.019, 1.55, 9.919], [5.934, 4.643, 6.062], [2.359, 10.478, 6.0], [3.961, 5.355, 7.834], [3.424, 9.337, 5.578], [2.252, 0.192, 7.632], [2.692, 1.472, 5.405], [4.458, 0.77, 8.84], [8.807, 7.499, 6.724], [10.143, 7.243, 7.587], [4.354, 6.725, 5.651], [10.332, 7.523, 10.298], [8.035, 3.772, 10.536], [5.718, 3.047, 9.648], [9.003, 0.622, 8.308], [7.481, 0.161, 7.878], [3.426, 6.676, 13.094], [3.982, 5.068, 22.187], [5.132, 3.316, 22.612], [8.282, 8.516, 18.452], [6.084, 9.832, 15.558], [9.921, 8.641, 14.761], [8.846, 5.208, 15.161], [10.382, 3.326, 22.616], [10.042, 4.875, 17.433], [4.074, 7.398, 17.375], [7.692, 5.894, 13.815], [2.69, 3.324, 22.562], [1.924, 5.644, 16.364], [5.452, 5.068, 20.798], [1.58, 3.037, 18.742], [9.756, 8.651, 16.918], [5.451, 8.569, 20.795], [10.378, 10.325, 22.61], [6.06, 3.12, 17.012], [7.936, 10.324, 22.561], [7.978, 8.573, 20.604], [5.453, 1.571, 20.793], [6.601, 1.173, 16.102], [2.687, 10.321, 22.558], [6.685, 8.842, 17.238], [10.24, 6.744, 15.286], [2.731, 1.576, 20.603], [9.474, 6.919, 18.835], [2.729, 8.575, 20.598], [7.982, 9.118, 14.835], [5.129, 10.32, 22.608], [5.127, 6.818, 22.61], [10.162, 3.596, 14.85], [5.903, 6.752, 16.941], [1.317, 10.326, 21.085], [3.052, 1.388, 18.553], [7.98, 5.072, 20.606], [10.378, 6.822, 22.612], [7.716, 3.589, 15.794], [7.935, 6.826, 22.561], [6.807, 6.741, 18.923], [6.571, 3.32, 21.086], [0.066, 0.056, 17.454], [1.32, 3.326, 21.087], [9.046, 10.292, 18.69], [1.607, 7.068, 18.946], [7.982, 1.575, 20.605], [7.015, 3.611, 18.688], [7.939, 3.324, 22.562], [2.921, 8.602, 18.447], [3.98, 8.569, 22.184], [9.23, 8.573, 22.189], [8.32, 5.239, 18.547], [6.566, 6.82, 21.086], [9.233, 5.072, 22.19], [2.686, 6.825, 22.554], [3.985, 1.57, 22.186], [1.798, 8.584, 16.66], [0.483, 6.829, 17.32], [6.568, 10.321, 21.086], [0.201, 8.575, 20.799], [1.464, 10.295, 18.921], [4.319, 2.53, 17.676], [1.623, 8.799, 13.88], [3.412, 1.888, 14.299], [9.234, 1.575, 22.19], [2.387, 0.191, 15.024], [0.203, 1.579, 20.799], [2.731, 5.07, 20.601], [1.316, 6.824, 21.082], [4.003, 9.675, 15.377], [4.098, 10.211, 18.572], [0.201, 5.074, 20.797], [9.881, 1.881, 16.955], [6.934, 7.745, 13.379], [6.12, 10.022, 13.32], [5.572, 7.616, 15.079], [5.375, 4.906, 16.539], [3.192, 7.348, 15.23], [7.889, 6.141, 16.731], [7.455, 1.85, 13.268], [8.775, 1.882, 15.063], [1.178, 3.569, 16.757], [2.004, 1.152, 16.737]]}, "structure_after_r2SCAN": {"cell_angstrom": [10.5, 10.5, 28.0], "elements": "O O O O O Si Si Si Si O Si Si O O O O O O O O Si Si O O Si Si O O O O Si O O Si Si O O Si O O Si Si Si Si O Si O O O O O O Si Si O O O Si O O O O O Si O O O O O Si O O Hf O Hf Hf Hf Hf O O O O O O O O O O O Hf O O O O O O O O O O O O O O Hf Hf Hf O O O O O Hf Hf Hf O O O O O Hf Hf Hf Hf Hf Hf O Hf O Hf Hf O O O O O Hf Hf O O Hf O O O O Yb O O O Yb O O Ce Ce O", "tags": "01101001111001001110010101100011110000111111101110000111000000000011100122111121112121122122212112121221121221212121121212212222112211112122211211111111111", "positions_angstrom": [[1.5, 6.109, 8.719], [0.045, 1.652, 11.831], [0.561, 9.726, 11.421], [9.453, 1.032, 5.392], [3.014, 8.738, 11.341], [4.208, 8.184, 6.398], [9.647, 2.476, 6.187], [9.389, 7.138, 11.496], [1.93, 9.499, 12.224], [0.209, 0.247, 14.98], [6.816, 4.285, 9.517], [3.072, 6.487, 8.586], [7.533, 4.379, 8.089], [9.513, 8.021, 12.794], [8.498, 3.562, 5.774], [2.8, 2.696, 7.712], [2.512, 0.476, 12.631], [9.668, 5.543, 11.73], [5.434, 7.572, 11.562], [9.347, 2.106, 7.75], [7.524, 4.675, 6.502], [9.476, 4.505, 10.496], [7.769, 8.031, 7.831], [4.416, 1.862, 11.468], [6.704, 9.218, 7.861], [0.032, 6.622, 8.97], [7.851, 7.504, 10.979], [3.265, 4.152, 5.627], [8.193, 6.123, 6.118], [9.105, 8.671, 5.591], [1.164, 2.477, 10.971], [6.567, 0.807, 10.742], [9.329, 0.506, 9.836], [7.099, 0.686, 12.322], [9.963, 10.041, 5.904], [0.976, 9.902, 5.384], [5.645, 8.907, 6.676], [2.952, 1.328, 8.576], [2.228, 3.059, 12.027], [0.277, 3.596, 10.27], [6.398, 7.36, 10.242], [3.778, 7.303, 11.584], [9.854, 0.281, 11.322], [5.305, 1.608, 10.129], [9.498, 5.418, 9.17], [2.338, 2.895, 6.155], [8.558, 10.382, 12.17], [3.57, 6.559, 10.138], [6.264, 5.807, 9.774], [3.351, 7.867, 7.751], [0.69, 3.065, 6.023], [9.98, 10.101, 7.526], [4.397, 5.188, 6.265], [3.282, 1.962, 12.607], [6.032, 8.641, 9.288], [2.008, 1.563, 9.897], [5.934, 4.643, 6.062], [2.359, 10.478, 6.0], [3.961, 5.355, 7.834], [3.424, 9.337, 5.578], [2.252, 0.192, 7.632], [2.692, 1.472, 5.405], [4.458, 0.77, 8.84], [8.807, 7.499, 6.724], [10.143, 7.243, 7.587], [4.354, 6.725, 5.651], [10.379, 7.565, 10.269], [8.004, 3.84, 10.55], [5.712, 3.087, 9.554], [9.003, 0.622, 8.308], [7.481, 0.161, 7.878], [3.409, 6.741, 13.009], [4.142, 5.344, 21.885], [5.292, 3.593, 22.31], [8.4, 8.732, 18.195], [6.154, 10.061, 15.4], [9.985, 8.852, 14.602], [8.96, 5.432, 14.939], [10.542, 3.603, 22.314], [10.139, 5.105, 17.146], [4.172, 7.62, 17.157], [7.774, 6.079, 13.604], [2.85, 3.6, 22.261], [2.038, 5.909, 16.128], [5.612, 5.344, 20.496], [1.718, 3.294, 18.439], [9.9, 8.863, 16.715], [5.611, 8.846, 20.494], [10.538, 10.602, 22.309], [6.163, 3.367, 16.739], [8.096, 10.6, 22.259], [8.138, 8.85, 20.302], [5.613, 1.847, 20.491], [6.737, 1.41, 15.857], [2.847, 10.597, 22.256], [6.773, 9.068, 17.041], [10.337, 6.954, 15.084], [2.891, 1.852, 20.302], [9.584, 7.129, 18.577], [2.889, 8.851, 20.297], [8.062, 9.318, 14.694], [5.289, 10.596, 22.306], [5.286, 7.094, 22.309], [10.256, 3.826, 14.595], [6.001, 6.975, 16.73], [1.477, 10.602, 20.784], [3.174, 1.645, 18.265], [8.14, 5.348, 20.304], [10.538, 7.099, 22.31], [7.835, 3.824, 15.57], [8.095, 7.103, 22.26], [6.944, 6.985, 18.652], [6.73, 3.596, 20.784], [0.157, 0.308, 17.229], [1.48, 3.603, 20.786], [9.112, 10.541, 18.389], [1.732, 7.352, 18.658], [8.142, 1.852, 20.303], [7.1, 3.87, 18.412], [8.099, 3.6, 22.261], [3.044, 8.88, 18.182], [4.139, 8.845, 21.882], [9.39, 8.849, 21.887], [8.432, 5.464, 18.272], [6.726, 7.096, 20.785], [9.393, 5.349, 21.888], [2.845, 7.101, 22.252], [4.145, 1.846, 21.885], [1.929, 8.894, 16.388], [0.573, 7.044, 17.103], [6.728, 10.598, 20.784], [0.361, 8.851, 20.497], [1.591, 10.553, 18.65], [4.408, 2.765, 17.327], [1.696, 8.94, 13.737], [3.447, 2.045, 14.188], [9.393, 1.852, 21.888], [2.454, 0.297, 14.885], [0.363, 1.855, 20.498], [2.89, 5.346, 20.3], [1.475, 7.1, 20.781], [4.125, 9.895, 15.199], [4.223, 10.481, 18.241], [0.361, 5.35, 20.495], [9.997, 2.132, 16.71], [7.022, 7.946, 13.26], [6.16, 10.201, 13.2], [5.652, 7.827, 14.886], [5.484, 5.146, 16.267], [3.269, 7.498, 15.075], [7.985, 6.386, 16.474], [7.507, 2.049, 13.048], [8.864, 2.098, 14.835], [1.288, 3.791, 16.454], [2.073, 1.377, 16.503]]}, "run_times": ["melt and quench of 2 cells with the learned potential PET-MAD, 64 runs (155 atoms): 1,972 to 4,486 s each on 4 vCPUs (AMD EPYC, Intel Xeon).", "r²SCAN relaxation in VASP, 128 runs (155 atoms): 1,279 to 12,850 s each on 16 vCPUs (AMD EPYC, Intel Xeon).", "HSE06 single point in VASP, 4 runs (155 atoms): 1,274 to 2,523 s each on 16 vCPUs (AMD EPYC, Intel Xeon)."]}